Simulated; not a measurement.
{"formula": "ZrCu7Al5", "space_group": "Imm2", "property": "electric field gradients and quadrupole couplings", "method": {"name": "r²SCAN", "program": "dft", "known_error": "In our tests on 74 crystals, 83 quadrupole couplings of various elements lay typically 10% from the measured ones, and within 25% four times in five, though small ones can be far off."}, "notes": ["The gradients are for atoms at rest. Vzz is the tensor's principal value of largest size. A coupling is the size of eQVzz/h, for the isotope's tabulated quadrupole moment Q (Stone, IAEA, INDC(NDS)-0833, 2021). A site's number counts its element's sites in the structure's order."], "caution": "Some of these results are doubtful; see the notes after them.", "structure": {"cell": {"a": 4.891, "b": 8.462, "c": 8.51}, "sites": [["Zr", "2a", 0, 0, 0], ["Cu", "2b", 0, 0.5, 0.2908], ["Cu", "4d", 0, 0.2762, 0.5024], ["Cu", "8e", 0.2495, 0.2519, 0.7552], ["Al", "2a", 0, 0, 0.3507], ["Al", "2a", 0, 0, 0.6611], ["Al", "2b", 0, 0.5, 0.6994], ["Al", "4d", 0, 0.3434, 0.0088]], "relaxed_in": "r²SCAN", "starting_structure": "a calculated one from the Materials Project"}, "values": {"sites": {"Zr": {"Vzz_1e21_V_per_m2": 1.17, "asymmetry": 0.55, "isotope": "91Zr", "quadrupole_coupling_size_MHz": 4.97, "highest_NQR_line_MHz": 1.42}, "Cu1": {"Vzz_1e21_V_per_m2": -4.16, "asymmetry": 0.54, "Vzz_axis": "along b", "isotope": "63Cu", "quadrupole_coupling_size_MHz": 22.1, "highest_NQR_line_MHz": 11.6}, "Cu2": {"Vzz_1e21_V_per_m2": -3.52, "asymmetry": 0.85, "Vzz_axis": "at 32° to its shortest bond (to Cu)", "isotope": "63Cu", "quadrupole_coupling_size_MHz": 18.7, "highest_NQR_line_MHz": 10.4}, "Cu3": {"Vzz_1e21_V_per_m2": -3.5, "asymmetry": 0.87, "Vzz_axis": "at 40° to its shortest bond (to Cu)", "isotope": "63Cu", "quadrupole_coupling_size_MHz": 18.6, "highest_NQR_line_MHz": 10.4}, "Al1": {"Vzz_1e21_V_per_m2": 2.07, "asymmetry": 0.09, "isotope": "27Al", "quadrupole_coupling_size_MHz": 7.34, "highest_NQR_line_MHz": 2.2}, "Al2": {"Vzz_1e21_V_per_m2": 1.51, "asymmetry": 0.32, "isotope": "27Al", "quadrupole_coupling_size_MHz": 5.34, "highest_NQR_line_MHz": 1.57}, "Al3": {"Vzz_1e21_V_per_m2": 2.04, "asymmetry": 0.59, "isotope": "27Al", "quadrupole_coupling_size_MHz": 7.21, "highest_NQR_line_MHz": 2.04}, "Al4": {"Vzz_1e21_V_per_m2": 1.32, "asymmetry": 0.75, "isotope": "27Al", "quadrupole_coupling_size_MHz": 4.69, "highest_NQR_line_MHz": 1.29}}}, "ground_state": {"method": "r²SCAN", "program": "dft", "energy_above_hull_meV_per_atom": 9, "magnetic_order": "none"}, "notes_on_the_results": {"notes": ["At Cu3, a coarser mesh of k-points changes the gradient by 5%.", "By Löwdin's projections, Cu1's d orbitals hold 9.72 electrons, and dxy + dx²−y² − (dxz + dyz)/2 − dz² is −0.03, with z along the axis of Vzz; Cu2's d orbitals hold 9.72 electrons, and dxy + dx²−y² − (dxz + dyz)/2 − dz² is −0.02, with z along the axis of Vzz; Cu3's d orbitals hold 9.72 electrons, and dxy + dx²−y² − (dxz + dyz)/2 − dz² is −0.02, with z along the axis of Vzz. These counts move charge from anions to cations, so they compare only between sites with like neighbours, and to about 0.03 electron. A positive imbalance makes Vzz more positive, but uneven p orbitals, which aren't counted, often outweigh it.", "At Zr, Al1, Al2, Al3 and Al4, a coarser mesh of k-points may change the gradient by up to a quarter, or by 0.04 × 10²¹ V/m² where it is small.", "Where the asymmetry is near 1, Vzz's sign and axis say little."]}, "run_times": {"this_property": ["r²SCAN single point with electric field gradients, 2 runs (13 atoms): 18 s (500 k-points) and 36 s (1,215 k-points) on 16 vCPUs (AMD EPYC).", "r²SCAN single point (13 atoms, 500 k-points): 19 s on 16 vCPUs (AMD EPYC).", "Together these used 19 vCPU-minutes."]}}